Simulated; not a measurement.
{"property": "XPS core-level shifts at a defect", "host": "wurtzite GaN", "formula": "GaN", "space_group": "P6_3mc", "defect": "Sb on a site of Ga", "symbol": "Sb_Ga(+2)", "charge": 2, "series": ["Core-level shifts of the host's atoms around a guest on a site of Ga in wurtzite GaN"], "method": "Every value is calculated by DFT, and not measured, in the plane-wave PAW program VASP 6.6.1. The cell has 156 sites, on a lattice from r²SCAN in our DFT code, with one mean-value k-point, a cutoff of 410 eV, a finer grid for the density than usual and the PAW files Ga_d_GW, N and Sb_d_GW. The start is the lowest state of this charge in an earlier search of many sites, shapes and spins, in r²SCAN and HSE06. Its relaxation is in the meta-GGA r²SCAN, as a closed shell. That state's bonds, charges and core levels are used to choose at most three atoms, within 5.5 Å of the defect. On that structure, r²SCAN, the screened hybrid HSE06 and the GGA PBEsol give each one's binding energy as the difference of two total energies (ΔSCF), without and with a whole core hole. Its electron leaves the cell, the valence electrons relax, and the atoms and the other core electrons are held. The hole has no spin, and there is no spin–orbit coupling. Such an energy holds a constant of the PAW file, so only its shift is given, from a reference in the same supercell. Our own code aligns each cell with the perfect one by its far atoms' core levels, and takes out the potential of a charged defect's images, as Kumagai and Oba's point charges (Phys. Rev. B 89, 195205) in the crystal's calculated static permittivity. Bader charges are from critic2, with the smooth valence density summed in the whole density's basins, so they can differ from all-electron ones. The warm-ups start from neutral atoms' density, which in a charged cell draws a harmless warning from VASP's mixer (BRMIX).", "definitions": "A positive shift is to a higher binding energy. It's that between two peaks of one sample, with one Fermi level, in the limit of few defects. A defect that moves the Fermi level also moves all the peaks together, which isn't counted. A charged defect's own potential is counted, with no screening by free carriers or by a nearby defect of the other sign. The initial-state part is from the Kohn–Sham core level in the ground state, and the screening part is the rest, which is negative where the electrons screen the hole better than at the reference. The final state is the one that an SCF with a closed shell reached, and there are no satellites, widths or intensities. Few atoms lie beside a dilute defect, so a shift doesn't show that its peak could be seen. A small v is a vacancy.", "lab_check": "This method missed its lab check, whose mark was a mean miss of 25%. On 36 shifts of a host's atom with one or two known bonds changed, r²SCAN's mean miss was 0.63 eV, or 56% of the measured shifts' mean size (59% in HSE06 and 52% in PBEsol). Of the 34 that were measured at 0.3 eV or more, it gave 33 the right sign and 1 almost no shift, but it gave the smaller shift of Si–H in silicon the wrong sign. All are lines of O, C, Si, Ge or As, so no metal's line was checked, and none was measured at a lone defect in a bulk crystal. They are of the same bond at a surface, at an interface or in a film, where its strain, screening and charge differ. Our shift was too large in 13 of the 14 where our defect was charged (mostly O–H), and too small in 15 of the 22 where it was neutral. On 6 shifts between two forms of a guest, mostly in heavily doped or implanted samples, r²SCAN's mean miss was 2.55 eV (89%), with every sign right. Most of that miss is from two shifts in SiO₂ between forms of opposite charge, which it made about 2.5 times too large.", "known_error": "In our tests in r²SCAN, a cell about twice as large moved 35 shifts at 16 charged defects by a mean 0.02 eV (1.5% of their mean size) and at most 0.08, and 12 shifts at 6 neutral ones by a mean 0.04 eV (6%) and at most 0.15, at a deep defect in silicon. A cutoff of 600 eV with harder PAW files for the light elements moved 20 shifts by a mean 0.01 eV (0.7%). Like atoms' core levels in the perfect cells differ by up to 0.04 eV, and mostly by under 0.01, so a shift of under 0.1 eV means little. Searching 47 defects again, with three times the random moves, found a state that was over 0.1 eV lower at 5 of their 154 stable charges (3%), all in oxides.", "notes": ["Sb's own line isn't given, as this defect is the reference for Sb's other forms in this crystal."], "lines": [{"line": "N 1s", "atom": "N2", "which": "the N whose bonds the defect changes most, or one of several such, which is on or near a site of its own, 2.0 Å from the nearest part of the defect", "neighbours_in_r²SCAN": "1 Sb at 1.99 Å and 3 Ga at 2.01 to 2.02 Å", "Bader_charge_in_r²SCAN_e": -1.57, "against": "the line of N in the perfect crystal", "shift_eV": {"r²SCAN": 1.63, "HSE06": 1.7, "PBEsol": 1.56}, "agreement_between_methods": "The three methods agree on the sign. They span 0.14 eV, or 9% of their mean size.", "parts_in_r²SCAN_eV": {"initial_state": 1.77, "screening": -0.14}, "alignment_and_images_included_in_r²SCAN_eV": 0.71, "reference_sites_in_r²SCAN": [{"neighbours": "4 Ga at 1.95 Å", "Bader_charge_e": -1.61}]}, {"line": "Ga 2p", "atom": "Ga18", "which": "of the Ga at and around the defect, the one with the largest initial-state shift, which is on or near a site of its own, 3.3 Å from the nearest part of the defect", "neighbours_in_r²SCAN": "4 N at 1.92 to 2.01 Å", "Bader_charge_in_r²SCAN_e": 1.62, "against": "the line of Ga in the perfect crystal", "shift_eV": {"r²SCAN": 0.91, "HSE06": 0.93, "PBEsol": 0.89}, "agreement_between_methods": "The three methods agree on the sign. They span 0.04 eV, or 4% of their mean size.", "parts_in_r²SCAN_eV": {"initial_state": 0.92, "screening": -0.01}, "alignment_and_images_included_in_r²SCAN_eV": 0.69, "reference_sites_in_r²SCAN": [{"neighbours": "4 N at 1.95 Å", "Bader_charge_e": 1.61}]}], "structure_in_r²SCAN": {"shape": "One Sb lies on a 4-fold site of Ga, with 4 N at 1.99 to 2.00 Å.", "largest_force_eV_per_Å": 0.03, "triplet_above_the_closed_shell_at_this_structure_and_k_point_eV": 2.82, "nearest_and_most_shifted_atoms": {"columns": "atom, x, y and z (Å from the defect's middle), Bader charge (e), and initial-state shift (eV; Ga 2p and N 1s) from its own site in the perfect crystal, or for one of the defect's own atoms from its reference", "rows": ["Sb1 0.000 0.000 0.000 +2.34 –", "N2 -1.631 -0.941 -0.642 -1.57 +1.77", "N3 1.632 -0.941 -0.641 -1.57 +1.77", "N4 0.001 1.884 -0.641 -1.57 +1.77", "N5 0.001 0.000 2.000 -1.57 +1.76", "N6 0.001 0.000 -3.192 -1.62 +0.91", "Ga7 1.617 -0.932 -2.658 +1.62 +0.91", "Ga8 0.001 1.867 -2.658 +1.62 +0.91", "Ga9 -1.615 -0.932 -2.660 +1.62 +0.92", "Ga10 1.650 2.809 0.034 +1.62 +0.91", "Ga11 1.608 -2.833 0.032 +1.62 +0.91", "Ga12 -1.648 2.811 0.032 +1.62 +0.91", "Ga13 3.258 0.023 0.034 +1.62 +0.91", "Ga14 -1.609 -2.834 0.032 +1.62 +0.91", "Ga15 -3.258 0.023 0.032 +1.62 +0.91", "Ga16 -1.647 -0.950 2.647 +1.62 +0.92", "Ga17 1.647 -0.951 2.649 +1.62 +0.92", "Ga18 0.001 1.902 2.649 +1.62 +0.92"]}, "primitive_cell_Å": ["3.1839 0.0000 0.0000", "-1.5920 2.7574 0.0000", "0.0000 0.0000 5.1846"], "supercell_matrix": [[3, -1, 1], [-2, -3, 2], [1, -2, -2]], "nearest_image_Å": 12.6}, "run_times": ["r²SCAN relaxation in VASP, with core levels and a triplet's single point (156 atoms): 874 s on 16 vCPUs (Intel Xeon).", "r²SCAN relaxation of the perfect cell in VASP, with core levels (156 atoms): 701 s on 16 vCPUs (AMD EPYC).", "r²SCAN single point in VASP, and its Bader charges in critic2, 2 runs (156 atoms): 487 to 605 s each on 16 vCPUs (AMD EPYC).", "r²SCAN single points without a core hole and with each, in VASP, from a semilocal warm-up, 3 runs (156 atoms): 970 to 1,496 s each on 16 vCPUs (AMD EPYC).", "HSE06 single point without a core hole, in VASP, from a semilocal warm-up, 2 runs (156 atoms): 2,814 to 3,015 s each on 16 vCPUs (AMD EPYC).", "HSE06 single point with a core hole, in VASP, from a semilocal warm-up, 4 runs (156 atoms): 1,786 to 3,410 s each on 16 vCPUs (AMD EPYC, Intel Xeon).", "PBEsol single points without a core hole and with each, in VASP, from a semilocal warm-up, 3 runs (156 atoms): 486 to 928 s each on 16 vCPUs (AMD EPYC, Intel Xeon).", "PBEsol single point without a core hole, in VASP, from a semilocal warm-up (156 atoms): 181 s on 16 vCPUs (Intel Xeon)."]}